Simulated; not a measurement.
{"formula": "CoV2S4", "space_group": "C2/m", "property": "Raman spectrum", "method": {"name": "harmonic modes at Γ, from force constants by displacements in r²SCAN", "program": "The DFT code, with our own scripts for the modes and their symmetries", "known_error": "In our tests on 8 metals, half of 23 measured Raman lines were met within 2.1%, but three were 13 to 15% off."}, "notes": ["Only a few kinds of bond are examined in naming a mode's motion, so it may also stretch others.", "The lines' areas aren't calculated.", "Scattering by magnons is left out.", "The k-points can move a metal's low modes far: in our tests a denser mesh raised one by half in one metal, and made a large imaginary one real in another.", "The remaining notes are on the crystal's structure and ground state.", "r²SCAN can give a metal moments that are too large, or that the real one lacks, and can choose the wrong order."], "caution": "Some of these results are doubtful; see the notes after them.", "structure": {"cell": {"a": 12.455, "b": 3.465, "c": 5.883, "beta": 116.81}, "sites": [["Co", "2a", 0, 0, 0], ["V", "4i", 0.2589, 0, 0.2915], ["S", "4i", 0.117, 0, 0.4502], ["S", "4i", 0.3641, 0, 0.0228]], "relaxed_in": "r²SCAN", "starting_structure": "a calculated one from the Materials Project"}, "values": {"lines_allowed_by_symmetry": 9, "strongest_line_cm-1": null, "strongest_line_percent_of_area": null, "strongest_line_efficiency_1e-9_per_cm_per_sr": null, "total_efficiency_1e-9_per_cm_per_sr": null, "lines": [{"frequency_cm-1": 169, "symmetry": "Bg", "kinetic_energy_and_motion": "V 62%, S 38%"}, {"frequency_cm-1": 174, "symmetry": "Ag", "kinetic_energy_and_motion": "V 68%, S 32%"}, {"frequency_cm-1": 216, "symmetry": "Ag", "kinetic_energy_and_motion": "S 53%, V 47%"}, {"frequency_cm-1": 245, "symmetry": "Bg", "kinetic_energy_and_motion": "S 95%"}, {"frequency_cm-1": 280, "symmetry": "Ag", "kinetic_energy_and_motion": "S 72%, V 28%"}, {"frequency_cm-1": 297, "symmetry": "Ag", "kinetic_energy_and_motion": "S 64%, V 36%; stretches V–S"}, {"frequency_cm-1": 302, "symmetry": "Bg", "kinetic_energy_and_motion": "S 67%, V 33%; stretches V–S"}, {"frequency_cm-1": 346, "symmetry": "Ag", "kinetic_energy_and_motion": "S 89%; stretches V–S"}, {"frequency_cm-1": 362, "symmetry": "Ag", "kinetic_energy_and_motion": "S 90%; stretches V–S"}], "optical_modes_by_where_symmetry_allows_them": {"Raman": "6Ag + 3Bg", "infrared": "3Au + 6Bu"}}, "ground_state": {"method": "r²SCAN", "program": "dft", "energy_above_hull_meV_per_atom": 30, "magnetic_order": "ferrimagnetic"}, "notes_on_the_results": {"notes": ["In r²SCAN the crystal has no gap, so any laser would be in resonance.", "A separate calculation of its harmonic spectrum, by frozen waves, found no imaginary mode at its own wavevectors.", "The remaining notes are on the crystal's structure and ground state.", "The ground state's bands, in r²SCAN, touch or overlap only slightly, and that functional can close a real gap."]}, "run_times": {"this_property": ["r²SCAN finite-difference Γ-point phonons with their ground state (7 atoms, 972 k-points, spin-polarised): 12 min on 16 vCPUs (AMD EPYC)."]}}